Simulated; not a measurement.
{"formula": "Nb2Ni3Rh3", "space_group": "Pmmm", "property": "plasma frequency and Fermi velocity", "method": {"name": "r²SCAN", "program": "The DFT code and BoltzTraP2 26.3.1", "known_error": "In our tests on 28 metals, its plasma frequencies missed the measured ones by 13% in the median and were mostly too high, most of all in the magnets Fe and FeSn, at 1.7 and 2.6 times the measured."}, "notes": ["BoltzTraP2 interpolated the bands from 5814 irreducible k-points. The sums over the Fermi surface are at 300 K, without spin–orbit coupling. The plasma frequency is Drude's, unscreened. All electrons are taken to have one mean free path λ, which isn't calculated. Correlations that make electrons heavier are left out."], "structure": {"cell": {"a": 3.794, "b": 3.802, "c": 7.39}, "sites": [["Nb", "2q", 0, 0, 0.2475], ["Ni", "1e", 0, 0.5, 0], ["Ni", "2t", 0.5, 0.5, 0.2466], ["Rh", "1b", 0.5, 0, 0], ["Rh", "1d", 0.5, 0, 0.5], ["Rh", "1g", 0, 0.5, 0.5]], "relaxed_in": "r²SCAN", "starting_structure": "a calculated one from the Alexandria database"}, "values": {"plasma_frequency_eV": 3.4, "rms_fermi_velocity_1e5_m_per_s": 3.54, "resistivity_times_mean_free_path_1e-16_ohm_m2": 18.6, "lowest_plasma_frequency_eV": 2.98, "highest_plasma_frequency_eV": 3.77, "resistivity_times_mean_free_path_along_best_axis_1e-16_ohm_m2": 13.9, "resistivity_times_mean_free_path_along_worst_axis_1e-16_ohm_m2": 26.4}, "ground_state": {"method": "r²SCAN", "program": "dft", "energy_above_hull_meV_per_atom": 9, "magnetic_order": "none"}, "notes_on_the_results": {"notes": ["The plasma frequency is 3.77 eV along b, 3.40 along a and 2.98 along c, with a root mean square of 3.40. On their own k-mesh, these sums have 0.47 states per eV and atom at the Fermi level.", "The resistivity times λ is 13.9 × 10⁻¹⁶ Ω m² along b, 19.5 along a and 26.4 along c, with a harmonic mean of 18.6."]}, "run_times": {"this_property": ["r²SCAN single point with band energies (8 atoms, 450 k-points, bands at 125 k-points): 21 s on 4 vCPUs (AMD EPYC).", "r²SCAN single point with band energies, 13 runs (8 atoms, 450 k-points): from 10 s (bands at 332 k-points) to 22 s (bands at 1,163 k-points) on 16 vCPUs (AMD EPYC), summing to 3.5 min.", "BoltzTraP2, band interpolation and Boltzmann transport, 4 runs (8 atoms, 8 bands): from 5 s (125 irreducible k-points) to 36 s (2,184 irreducible k-points) on 4 vCPUs (Intel Xeon), summing to 61 s.", "BoltzTraP2, band interpolation and Boltzmann transport (8 atoms, 8 bands, 5,814 irreducible k-points): 2.0 min on 32 vCPUs (AMD EPYC).", "Together these used 2.1 vCPU-hours."]}}